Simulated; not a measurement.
{"subject": "A step of wet etching: the Si–Si bond of Si(OH)₃–SiH₃, attacked in water by NH₂O⁻, with 3 further water molecules", "context": "The cluster is a free molecule that stands for one site of silicon, with no lattice to hold it. The etchant is met in alkalis with hydroxylamine. Clusters and etchants are crossed systematically, so this needn't be a workable etch, and one step's rate isn't a film's etch rate.", "cluster_smiles": "O[Si:1](O)(O)[SiH3:2]", "etchant_smiles": "[O-:3]N", "numbered_atoms": "1 is the centre, 2 leaves it, and 3 or an atom like it attacks. Protons on N, O, S and halogens are free to move, so the names are of the starting forms.", "total_charge": -1, "method": {"search": "A learned potential (OrbMol-v2), with a correction for the solvent that we fitted to DFT, searched at random for the complexes, intermediates and saddles, with protons passing directly or by way of the other molecules. It kept only paths on which the named etchant breaks the named bond, though a water may bind the centre too, and which leave the cluster's other bonds whole. So an attack by another of the molecules, on another bond or on a capping group may be faster. Most of that search ran on a quicker network that we taught to copy the potential, which then refined the lowest. All structures are closed shells, so no path by way of radicals, or of the solid's own electrons and holes, was searched.", "structures_and_vibrations": "B3LYP-D4 in PySCF, in a C-PCM continuum of water with SMD's radii (but at least 2 Å for metals), then converged the lowest candidates, followed each saddle downhill to both its ends by relaxations in short steps, and gave the vibrations, by differences of its forces. Its basis is def2-SVP on H to F, and def2-TZVP on heavier atoms without the main groups' f functions, with diffuse functions on N, chalcogens and halogens. Every structure, vibration and energy here is from DFT or beyond. ", "energies": "Final energies are single points by PySCF, in the def2-TZVPD basis with density fitting, in SMD's continuum of water at 25 °C, with SMD18's radii for Br and I and at least 2 Å for each metal. Elements past Kr have def2's scalar-relativistic core potentials, and there is no other relativity, no spin–orbit coupling and no counterpoise correction. The second continuum is C-PCM, with 1.2 times the van der Waals radii (1.32 Å for H, and at least 2.4 Å for metals) and no surface tensions. The values in a vacuum are on the same structures. There most ions with two or more negative charges don't bind their last electrons, which only the basis holds in. CCSD(T) is a composite estimate of its basis limit in a vacuum, with ωB97M-V's solvation energy added: Hartree–Fock in quadruple zeta, MP2's correlation extrapolated from triple and quadruple zeta (both by PySCF), and Psi4's DLPNO-CCSD(T) less its local MP2 in triple zeta, with its normal cut-offs, but for a tight one on pairs and looser ones on triples. The bases are jun-cc-pV(n+d)Z for H, B to F and Al to Cl, cc-pwCVnZ for the d block, and aug-cc-pwCVnZ less its highest diffuse shell for the heavier p block, with core potentials from Cu on. The d block's outer cores and the heavier p block's d shells are correlated, and other cores are frozen. On 14 small reactions of ours, the local approximation was 0.014 eV (0.6% of their mean size) from canonical CCSD(T) on average, and at most 0.04 eV (3%), and bound every complex a little too weakly.", "charges_and_bond_orders": "Charges, Wiberg's bond orders (both in intrinsic atomic orbitals) and frontier levels are ωB97M-V's in SMD. Atoms are numbered by their lines in that point's own structure, and angles are in degrees.", "free_energies": "A free energy adds to each method's energy the zero-point and thermal terms of a rigid rotor and harmonic oscillator, with Grimme's free-rotor entropy for soft modes, at 1 mol/L. Each state is the lowest arrangement that was found for it, with no symmetry number or entropy of conformers, so values are for one bond. Changes of conformer and of hydrogen bonds, the moves of protons away from an intermediate's centre or within the reactants' and products' complexes, and a metal's uptake of water are all taken to be fast.", "barriers_and_rates": "The barrier is the largest rise in free energy along the path, from the separate reactants, their complex, or any intermediate that is reached before that rise's top. B3LYP-D4, with estimated thermal terms, judges which minima off the path are so reached. But where such a minimum seemed deep enough to raise the barrier, and its way in lay within about 30 kJ/mol of that top, ωB97M-V at 25 °C settles it for all methods. Every method's barrier is along the path that is lowest by ωB97M-V, which needn't be its own lowest. Rates are Eyring's, with no tunnelling or recrossing. The continuum is that of pure water at 25 °C at every temperature, which is a rough stand-in for a hot or concentrated bath, and its own entropy is counted in the energy. Bringing molecules together costs a gas's entropy here, so a barrier from the separate reactants probably grows too fast with temperature, by roughly 15 kJ/mol in 100 K, and these rates give no reliable activation energy."}, "known_errors": "These calculations missed their check against measurements, in every method. On 31 measured rates of molecules in water, ωB97M-V's barriers are 13 kJ/mol (17%) off on average, which is over a hundredfold in rate. It orders 49 of 53 clearly different pairs of molecules' rates rightly, but its differences are about as far off as the measured ones are large. Against 19 etch rates of Si, Ge and their compounds, each taken as one site's barrier, it's 27 kJ/mol (30%) off, and orders only 16 of 21 clear pairs rightly, so it doesn't predict selectivities. Its 22 activation energies are 30 kJ/mol (51%) too low on average. No molecule tested an oxidation, fluoride's attack on Si, or any bond of Si or Ge but Si–O, and nothing tested HfO₂, ZrO₂, a low-k film or any III–V compound but AlN. For Si–Si and Si–H bonds, ωB97M-V's barriers are 4 kJ/mol (5%) off on average against five etch rates of silicon, in baths with no oxidant. In our own tests, three new searches in place of the one, with an earlier and less thorough way of following them up, moved 102 barriers by 4 kJ/mol (6%) on average, 13 of them by over 10, and by at most 26. Converging and vibrating the structures again in a triple-zeta basis on every atom moved 21 smaller cases' barriers by 1.2 kJ/mol (1.4%) on average, and by at most 4. The forces leave out the grid's response. Adding it, on a finer grid, moved 34 structures' free energies by 0.3 kJ/mol on average (0.4% of a typical barrier), and by at most 3.", "separate_reactants": {"about": "The zero of every level is the cluster alone at 1 mol/L, and the etchant together with its waters at 1 mol/L, each in the continuum. The etchant's waters are arranged as in a further search, for forms with fewer hydrogen bonds, whose softer vibrations lower the free energy. ", "cluster": {"centre": "Si2", "centre's_charge": 1.56, "centre's_neighbours": [{"atoms": "Si2–Si5", "group": "SiH₃, which leaves", "length_ang": 2.341, "bond_order": 0.9, "charge": 0.3}, {"atoms": "Si2–O1", "group": "OH", "length_ang": 1.649, "bond_order": 0.74, "charge": -0.91, "hydrogen_bonds_accepted": 0, "angle_from_the_leaving_atom": 114}, {"atoms": "Si2–O3", "group": "OH", "length_ang": 1.648, "bond_order": 0.76, "charge": -0.91, "hydrogen_bonds_accepted": 0, "angle_from_the_leaving_atom": 105}, {"atoms": "Si2–O4", "group": "OH", "length_ang": 1.649, "bond_order": 0.74, "charge": -0.91, "hydrogen_bonds_accepted": 0, "angle_from_the_leaving_atom": 114}], "highest_filled_eV": -10.131, "lowest_empty_eV": 0.69}, "etchant_with_its_waters": {"molecules": "H₂NO⁻ + 3 H₂O", "highest_filled_eV": -8.154, "imaginary_modes_counted_as_real_per_cm": ["20i"]}}, "mechanism": "associative: the centre takes a new group, and the bond breaks afterwards", "lowest_path_found": [{"point": "the reactants' complex", "molecules": "Si₂H₅O₃⁻ + H₃NO + 3 H₂O", "free_energy_at_25_C_kJ_per_mol": {"ωB97M-V": -22.7, "PBE0-D3(BJ)": -28.1, "r²SCAN-D4": -29.2, "LC-ωPBE-D3(BJ)": -20.6, "CCSD(T)": -22.0, "ωB97M-V in C-PCM": -30.4}, "energy_without_thermal_terms_by_ωB97M-V_kJ_per_mol": -97.4, "centre": "Si2", "centre's_charge": 1.53, "centre's_neighbours": [{"atoms": "Si2–Si5", "group": "SiH₃, which leaves", "length_ang": 2.355, "bond_order": 0.86, "charge": 0.22}, {"atoms": "Si2–O1", "group": "OH", "length_ang": 1.656, "bond_order": 0.74, "charge": -0.96, "hydrogen_bonds_accepted": 0, "angle_from_the_leaving_atom": 109}, {"atoms": "Si2–O3", "group": "O", "length_ang": 1.607, "bond_order": 0.9, "charge": -1.04, "hydrogen_bonds_accepted": 3, "angle_from_the_leaving_atom": 111}, {"atoms": "Si2–O4", "group": "OH", "length_ang": 1.664, "bond_order": 0.71, "charge": -0.95, "hydrogen_bonds_accepted": 0, "angle_from_the_leaving_atom": 107}], "imaginary_modes_counted_as_real_per_cm": ["30i"]}, {"point": "saddle 1", "what": "Between the two ends of its descents, Si2–O6 forms.", "unstable_mode_per_cm": "82i", "that_mode_mostly_changes": ["Si2–O6"], "free_energy_at_25_C_kJ_per_mol": {"ωB97M-V": 13.8, "PBE0-D3(BJ)": 17.0, "r²SCAN-D4": 12.3, "LC-ωPBE-D3(BJ)": 21.4, "CCSD(T)": 18.8, "ωB97M-V in C-PCM": 12.1}, "energy_without_thermal_terms_by_ωB97M-V_kJ_per_mol": -69.8, "centre": "Si2", "centre's_charge": 1.52, "centre's_neighbours": [{"atoms": "Si2–Si5", "group": "SiH₃, which leaves", "length_ang": 2.332, "bond_order": 0.87, "charge": 0.27}, {"atoms": "Si2–O1", "group": "OH", "length_ang": 1.664, "bond_order": 0.73, "charge": -0.96, "hydrogen_bonds_accepted": 0, "angle_from_the_leaving_atom": 118}, {"atoms": "Si2–O3", "group": "OH", "length_ang": 1.712, "bond_order": 0.64, "charge": -0.95, "hydrogen_bonds_accepted": 0, "angle_from_the_leaving_atom": 98}, {"atoms": "Si2–O4", "group": "OH", "length_ang": 1.671, "bond_order": 0.72, "charge": -0.93, "hydrogen_bonds_accepted": 0, "angle_from_the_leaving_atom": 120}, {"atoms": "Si2–O6", "group": "O(N)", "length_ang": 2.211, "bond_order": 0.26, "charge": -0.63, "hydrogen_bonds_accepted": 2, "angle_from_the_leaving_atom": 78}]}, {"point": "intermediate 1", "what": "an adduct", "molecules": "Si₂H₈NO₄⁻ + 3 H₂O", "free_energy_at_25_C_kJ_per_mol": {"ωB97M-V": 2.9, "PBE0-D3(BJ)": 8.3, "r²SCAN-D4": 3.7, "LC-ωPBE-D3(BJ)": 10.7, "CCSD(T)": 5.3, "ωB97M-V in C-PCM": 2.2}, "energy_without_thermal_terms_by_ωB97M-V_kJ_per_mol": -82.3, "centre": "Si2", "centre's_charge": 1.53, "centre's_neighbours": [{"atoms": "Si2–Si5", "group": "SiH₃, which leaves", "length_ang": 2.366, "bond_order": 0.84, "charge": 0.21}, {"atoms": "Si2–O1", "group": "OH", "length_ang": 1.764, "bond_order": 0.56, "charge": -0.97, "hydrogen_bonds_accepted": 0, "angle_from_the_leaving_atom": 91}, {"atoms": "Si2–O3", "group": "OH", "length_ang": 1.702, "bond_order": 0.66, "charge": -0.88, "hydrogen_bonds_accepted": 1, "angle_from_the_leaving_atom": 118}, {"atoms": "Si2–O4", "group": "OH", "length_ang": 1.692, "bond_order": 0.69, "charge": -0.92, "hydrogen_bonds_accepted": 0, "angle_from_the_leaving_atom": 119}, {"atoms": "Si2–O6", "group": "O(N)", "length_ang": 1.841, "bond_order": 0.48, "charge": -0.64, "hydrogen_bonds_accepted": 1, "angle_from_the_leaving_atom": 93}]}, {"point": "saddle 2", "what": "Between the two ends of its descents, Si2–Si5 breaks.", "unstable_mode_per_cm": "132i", "that_mode_mostly_changes": ["Si2–Si5"], "free_energy_at_25_C_kJ_per_mol": {"ωB97M-V": 16.6, "PBE0-D3(BJ)": 26.1, "r²SCAN-D4": 25.5, "LC-ωPBE-D3(BJ)": 36.1, "CCSD(T)": 25.2, "ωB97M-V in C-PCM": 11.8}, "energy_without_thermal_terms_by_ωB97M-V_kJ_per_mol": -50.6, "centre": "Si2", "centre's_charge": 1.79, "centre's_neighbours": [{"atoms": "Si2–Si5", "group": "SiH₃, which leaves", "length_ang": 3.067, "bond_order": 0.33, "charge": -0.21}, {"atoms": "Si2–O1", "group": "OH", "length_ang": 1.654, "bond_order": 0.74, "charge": -0.9, "hydrogen_bonds_accepted": 0, "angle_from_the_leaving_atom": 84}, {"atoms": "Si2–O3", "group": "OH", "length_ang": 1.661, "bond_order": 0.71, "charge": -0.88, "hydrogen_bonds_accepted": 1, "angle_from_the_leaving_atom": 83}, {"atoms": "Si2–O4", "group": "OH", "length_ang": 1.666, "bond_order": 0.7, "charge": -0.88, "hydrogen_bonds_accepted": 1, "angle_from_the_leaving_atom": 83}, {"atoms": "Si2–O6", "group": "O(N)", "length_ang": 1.696, "bond_order": 0.62, "charge": -0.67, "hydrogen_bonds_accepted": 0, "angle_from_the_leaving_atom": 176}], "other_imaginary_modes_counted_as_real_per_cm": ["25i"]}, {"point": "intermediate 2", "what": "an intermediate with the bond broken and a new group on the centre", "molecules": "SiH₅NO₄ + SiH₃⁻ + 3 H₂O", "free_energy_at_25_C_kJ_per_mol": {"ωB97M-V": -14.4, "PBE0-D3(BJ)": -6.4, "r²SCAN-D4": -11.4, "LC-ωPBE-D3(BJ)": 11.2, "CCSD(T)": -4.9, "ωB97M-V in C-PCM": -25.1}, "energy_without_thermal_terms_by_ωB97M-V_kJ_per_mol": -89.6, "centre": "Si2", "centre's_charge": 1.93, "centre's_neighbours": [{"atoms": "Si2–Si5", "group": "SiH₃, which leaves", "length_ang": 4.11, "bond_order": 0, "charge": -0.27}, {"atoms": "Si2–O1", "group": "OH", "length_ang": 1.634, "bond_order": 0.76, "charge": -0.91, "hydrogen_bonds_accepted": 0, "angle_from_the_leaving_atom": 65}, {"atoms": "Si2–O3", "group": "OH", "length_ang": 1.627, "bond_order": 0.78, "charge": -0.94, "hydrogen_bonds_accepted": 0, "angle_from_the_leaving_atom": 72}, {"atoms": "Si2–O4", "group": "OH", "length_ang": 1.629, "bond_order": 0.77, "charge": -0.94, "hydrogen_bonds_accepted": 0, "angle_from_the_leaving_atom": 83}, {"atoms": "Si2–O6", "group": "O(N)", "length_ang": 1.663, "bond_order": 0.67, "charge": -0.66, "hydrogen_bonds_accepted": 0, "angle_from_the_leaving_atom": 165}]}, {"point": "saddle 3", "what": "Between the two ends of its descents, H13 moves from O4 to Si5.", "unstable_mode_per_cm": "893i", "that_mode_mostly_changes": ["O4–H13", "Si5–H13"], "free_energy_at_25_C_kJ_per_mol": {"ωB97M-V": -12.1, "PBE0-D3(BJ)": -9.5, "r²SCAN-D4": -19.1, "LC-ωPBE-D3(BJ)": 7.2, "CCSD(T)": -2.2, "ωB97M-V in C-PCM": -20.6}, "energy_without_thermal_terms_by_ωB97M-V_kJ_per_mol": -74.3, "centre": "Si2", "centre's_charge": 1.92, "centre's_neighbours": [{"atoms": "Si2–Si5", "group": "SiH₃, which leaves", "length_ang": 4.074, "bond_order": 0, "charge": -0.09}, {"atoms": "Si2–O1", "group": "OH", "length_ang": 1.629, "bond_order": 0.78, "charge": -0.94, "hydrogen_bonds_accepted": 0, "angle_from_the_leaving_atom": 146}, {"atoms": "Si2–O3", "group": "OH", "length_ang": 1.644, "bond_order": 0.73, "charge": -0.92, "hydrogen_bonds_accepted": 0, "angle_from_the_leaving_atom": 105}, {"atoms": "Si2–O4", "group": "OH", "length_ang": 1.611, "bond_order": 0.82, "charge": -0.97, "hydrogen_bonds_accepted": 1, "angle_from_the_leaving_atom": 42}, {"atoms": "Si2–O6", "group": "O(N)", "length_ang": 1.676, "bond_order": 0.65, "charge": -0.67, "hydrogen_bonds_accepted": 0, "angle_from_the_leaving_atom": 71}], "other_changing_bonds": [{"atoms": "O4–H13", "length_ang": 1.169, "bond_order": 0.45}, {"atoms": "Si5–H13", "length_ang": 1.912, "bond_order": 0.46}]}, {"point": "the products' complex", "molecules": "SiH₄NO₄⁻ + SiH₄ + 3 H₂O", "free_energy_at_25_C_kJ_per_mol": {"ωB97M-V": -114.8, "PBE0-D3(BJ)": -92.1, "r²SCAN-D4": -107.4, "LC-ωPBE-D3(BJ)": -97.4, "CCSD(T)": -108.8, "ωB97M-V in C-PCM": -113.2}, "energy_without_thermal_terms_by_ωB97M-V_kJ_per_mol": -184.2, "centre": "Si2", "centre's_charge": 1.87, "centre's_neighbours": [{"atoms": "Si2–Si5", "group": "SiH₄, which leaves", "length_ang": 4.109, "bond_order": 0, "charge": 0.58}, {"atoms": "Si2–O1", "group": "OH", "length_ang": 1.651, "bond_order": 0.71, "charge": -0.92, "hydrogen_bonds_accepted": 0}, {"atoms": "Si2–O3", "group": "OH", "length_ang": 1.655, "bond_order": 0.71, "charge": -0.93, "hydrogen_bonds_accepted": 0}, {"atoms": "Si2–O4", "group": "O", "length_ang": 1.58, "bond_order": 0.99, "charge": -1.09, "hydrogen_bonds_accepted": 2}, {"atoms": "Si2–O6", "group": "O(N)", "length_ang": 1.691, "bond_order": 0.62, "charge": -0.68, "hydrogen_bonds_accepted": 0}]}], "barrier": {"at_25_C_kJ_per_mol": {"ωB97M-V": 39.3, "PBE0-D3(BJ)": 54.2, "r²SCAN-D4": 54.7, "LC-ωPBE-D3(BJ)": 56.7, "CCSD(T)": 47.2, "ωB97M-V in C-PCM": 42.5}, "range_over_the_methods_kJ_per_mol": 17.4, "that_range_as_percent_of_ωB97M-V's_barrier": 44, "by_ωB97M-V_it_runs": "from the reactants' complex to saddle 2", "its_parts_by_ωB97M-V_kJ_per_mol": {"energy_in_a_vacuum": 38.6, "the_continuum": 8.2, "zero_point_energy": -6.9, "thermal_enthalpy": 1.7, "minus_T_times_entropy": -2.3}, "the_same_rise_by_the_structures'_B3LYP-D4_kJ_per_mol": 73.4}, "rates": [{"celsius": 25, "barrier_by_ωB97M-V_kJ_per_mol": 39.3, "log10_of_the_rate_per_second_with_1_mol_per_L_of_etchant": {"ωB97M-V": 5.9, "PBE0-D3(BJ)": 3.3, "r²SCAN-D4": 3.2, "LC-ωPBE-D3(BJ)": 2.9, "CCSD(T)": 4.5, "ωB97M-V in C-PCM": 5.3}, "log10_of_the_dilute_rate_constant_from_the_separate_reactants_by_ωB97M-V_L_per_mol_s": 9.9}, {"celsius": 80, "barrier_by_ωB97M-V_kJ_per_mol": 38.7, "log10_of_the_rate_per_second_with_1_mol_per_L_of_etchant": {"ωB97M-V": 7.1, "PBE0-D3(BJ)": 4.9, "r²SCAN-D4": 4.9, "LC-ωPBE-D3(BJ)": 4.6, "CCSD(T)": 6.0, "ωB97M-V in C-PCM": 6.4}}], "net_reaction": {"about": "That bond's reaction with the neutral reagent, between separate molecules in the continuum with no explicit water, each at 1 mol/L but for water, which is pure. Against eight measured equilibria, ωB97M-V's net reactions are 28 kJ/mol (109%) too favourable for the four in which HF replaces a borate's OH, and 6 (47%) off on average for the rest.", "smiles": "NO + O[Si](O)(O)[SiH3] >> NO[Si](O)(O)O + [SiH4]", "free_energy_at_25_C_kJ_per_mol": {"ωB97M-V": -115.6, "PBE0-D3(BJ)": -94.3, "r²SCAN-D4": -110.6, "LC-ωPBE-D3(BJ)": -100.2, "CCSD(T)": -112.9, "ωB97M-V in C-PCM": -116.8}, "energy_without_thermal_terms_by_ωB97M-V_kJ_per_mol": -112.1}, "other_saddles_or_held_points": {"about": "These are the structures' own B3LYP-D4 energies, with no thermal terms, above the reactants' complex. None is on the paths above.", "list": [{"between": ["the products' complex", "an intermediate with the bond broken and a new group on the centre"], "is_a_saddle": true, "energy_kJ_per_mol": 55.5, "changing_bonds_ang": ["Si–H 1.94", "N–H 1.25"]}, {"between": ["the reactants' complex", "an adduct"], "is_a_saddle": true, "energy_kJ_per_mol": 73.3, "changing_bonds_ang": ["Si–O 2.27"]}, {"between": ["an intermediate with the bond broken and a new group on the centre", "an adduct"], "is_a_saddle": true, "energy_kJ_per_mol": 93.5, "changing_bonds_ang": ["Si–Si 2.92"]}]}, "starts_in_the_search": 8342, "doubts": ["Some of these results are doubtful; see the notes after them."], "series": ["Si–SiH₃, with OH or SiH₃ on the centre, in which what changes is the number of SiH₃ groups on the centre", "Si–SiH₃, with H or OH on the centre, in which what changes is the number of OH groups on the centre", "Si–SiH₃, with OH or F on the centre, in which what changes is the number of F groups on the centre", "M(OH)₃–M′H₃, in which what changes is the elements M and M′", "Si(OH)₃ bound to a larger piece of Si or SiGe, in which what changes is the group that leaves", "Si(OH)₃ bound to a substituted Si, in which what changes is the group that leaves", "Si(OH)₃ bound to a dopant, in which what changes is the group that leaves", "Si(OH)₃–SiH₃ with each etchant"], "structures_ang": {"the separate cluster": ["O -1.732 -1.015 0.006", "Si -0.203 -0.495 -0.323", "O 0.936 -1.598 0.124", "O -0.298 -0.325 -1.960", "Si 0.374 1.481 0.791", "H -1.951 -1.254 0.920", "H 0.886 -2.505 -0.220", "H 0.492 -0.037 -2.441", "H 0.319 1.281 2.263", "H -0.574 2.564 0.421", "H 1.750 1.904 0.418"], "the reactants' complex": ["O -2.361 -0.305 0.575", "Si -1.014 -0.073 -0.359", "O 0.297 0.158 0.541", "O -1.395 1.229 -1.322", "Si -0.748 -1.939 -1.771", "O -0.174 0.300 3.112", "N -1.540 -0.108 3.185", "O 2.107 -1.797 0.736", "O 2.175 1.753 -0.397", "O 0.792 2.165 -2.711", "H -2.164 -0.273 1.563", "H 0.044 0.269 2.126", "H -0.661 1.568 -1.890", "H -1.922 -2.152 -2.668", "H -0.555 -3.209 -1.014", "H 0.441 -1.784 -2.660", "H -2.024 0.612 3.731", "H -1.560 -0.958 3.757", "H 2.682 -1.689 -0.035", "H 1.425 -1.073 0.645", "H 1.461 1.167 0.007", "H 2.189 2.553 0.149", "H 1.115 1.530 -3.369", "H 1.393 2.056 -1.930"], "saddle 1": ["O 0.396 2.767 0.686", "Si 0.785 1.767 -0.587", "O 1.596 2.902 -1.579", "O 2.086 0.741 -0.371", "Si -0.909 1.189 -2.082", "O -0.363 0.263 0.556", "N -1.217 0.881 1.518", "O 1.545 -1.182 1.698", "O -1.386 -2.070 -0.096", "O 0.765 -3.636 0.497", "H -0.272 2.308 1.272", "H 2.407 3.273 -1.199", "H 1.993 0.025 0.287", "H -2.253 1.408 -1.473", "H -0.838 -0.252 -2.460", "H -0.914 1.946 -3.372", "H -1.184 0.311 2.369", "H -2.179 0.811 1.167", "H 0.742 -0.681 1.383", "H 1.400 -2.090 1.355", "H -1.006 -1.154 0.098", "H -1.608 -2.059 -1.039", "H 0.477 -4.321 1.120", "H -0.063 -3.147 0.251"], "intermediate 1": ["O -0.944 -2.684 -1.548", "Si -0.492 -1.360 -0.474", "O -0.214 -0.365 -1.826", "O 0.736 -2.289 0.228", "Si -2.645 -1.357 0.506", "O 0.107 0.025 0.582", "N -0.515 1.296 0.445", "O 1.217 3.194 1.439", "O 2.686 0.830 0.766", "O 2.248 0.944 -2.043", "H -1.014 -3.540 -1.104", "H -0.448 -0.797 -2.661", "H 1.211 -1.841 0.944", "H -2.881 -0.389 1.622", "H -3.731 -1.101 -0.488", "H -2.939 -2.708 1.076", "H -0.675 1.453 -0.557", "H -1.441 1.239 0.882", "H 1.044 3.301 2.386", "H 0.520 2.543 1.118", "H 2.476 1.733 1.080", "H 1.785 0.414 0.732", "H 1.377 0.490 -2.002", "H 2.531 0.970 -1.103"], "saddle 2": ["O -1.146 1.303 -1.325", "Si -0.205 0.688 -0.111", "O 0.259 1.662 1.152", "O -0.216 -0.960 0.128", "Si -2.854 0.553 1.429", "O 1.312 0.803 -0.861", "N 1.499 0.028 -2.051", "O 2.171 -1.969 1.130", "O 2.557 0.504 2.460", "O -0.638 -1.246 -3.367", "H 0.092 -0.784 -2.872", "H -0.445 1.819 1.799", "H -1.017 -1.297 0.558", "H -3.330 -0.808 1.906", "H -2.940 1.313 2.740", "H -4.136 1.044 0.779", "H -2.092 1.311 -1.116", "H 1.937 0.673 -2.715", "H 2.777 -2.086 0.383", "H 1.321 -1.686 0.722", "H 2.510 -0.378 2.031", "H 1.807 0.989 2.063", "H 2.226 -0.656 -1.814", "H -1.446 -0.819 -3.047"], "intermediate 2": ["O -2.189 -1.540 0.076", "Si -1.315 -0.206 -0.282", "O -0.092 -0.595 -1.283", "O -0.790 0.631 1.013", "Si 0.829 -3.255 1.452", "O -2.481 0.714 -1.030", "N -2.036 2.005 -1.484", "O 2.142 0.817 -0.835", "O 1.706 -0.078 1.784", "O 0.557 3.060 -1.028", "H 1.675 1.687 -0.885", "H -2.696 2.666 -1.064", "H 0.117 0.435 1.367", "H 1.306 -4.014 0.216", "H 0.940 -4.418 2.435", "H -0.673 -3.444 1.175", "H -1.697 -2.284 0.478", "H -2.239 2.010 -2.488", "H 2.179 0.602 0.121", "H 0.774 -0.109 -1.181", "H 2.043 0.125 2.671", "H 1.539 -1.078 1.773", "H -0.342 2.668 -1.192", "H 0.742 3.600 -1.811"], "saddle 3": ["O 2.163 0.999 0.905", "Si 0.648 1.522 0.613", "O 0.558 3.069 1.163", "O -0.496 0.628 1.310", "Si -3.203 0.428 -0.145", "O 0.358 1.683 -1.029", "N 0.220 0.464 -1.780", "O 3.116 -1.379 0.110", "O 0.681 -2.139 -0.780", "O -0.255 -2.009 1.840", "H -0.345 -1.027 1.724", "H 0.837 0.589 -2.588", "H -1.543 0.580 0.791", "H -3.071 0.535 -1.655", "H -3.993 -0.864 -0.055", "H -4.320 1.427 0.084", "H 2.501 0.117 0.588", "H 0.271 -2.197 0.114", "H 3.732 -1.294 -0.633", "H 1.282 3.675 0.946", "H 0.468 -1.221 -1.095", "H 2.284 -1.761 -0.280", "H -1.157 -2.323 2.002", "H -0.736 0.495 -2.150"], "the products' complex": ["O 2.749 -0.708 0.151", "Si 1.177 -0.325 0.475", "O 0.997 1.274 0.089", "O 0.755 -0.696 1.952", "Si 1.169 1.398 -3.254", "O 0.335 -1.231 -0.679", "N -1.080 -0.971 -0.724", "O -1.097 0.786 3.102", "O -0.838 -2.794 2.283", "O -1.793 1.496 0.484", "H 3.084 -0.475 -0.728", "H -0.171 0.860 -2.928", "H -1.299 -0.923 -1.723", "H 1.322 2.763 -2.698", "H 1.305 1.472 -4.733", "H 2.231 0.509 -2.726", "H 0.077 1.604 0.188", "H -1.524 -1.827 -0.378", "H -1.702 0.166 3.536", "H -1.704 1.311 1.448", "H -0.374 0.208 2.701", "H -0.234 -2.006 2.139", "H -1.681 0.606 0.059", "H -1.703 -2.499 1.964"]}, "notes_on_the_results": {"doubts": ["The structures' own method gives a barrier 34 kJ/mol higher, so ωB97M-V's own saddle may lie elsewhere."]}, "run_times": ["search by a learned potential (OrbMol-v2) plus a model of solvation (24 atoms): 686 s on 32 vCPUs (Intel Xeon).", "convergence of saddles, with the descents to their ends, by B3LYP-D4 in C-PCM water, in PySCF, 7 runs (24 atoms): 308 to 789 s each on 8 vCPUs (AMD EPYC, Intel Xeon).", "relaxation of the lowest candidates by B3LYP-D4 in C-PCM water, in PySCF, 4 runs (24 atoms): 347 to 390 s each on 8 vCPUs (AMD EPYC, Intel Xeon).", "vibrations by B3LYP-D4 in C-PCM water, in PySCF, 7 runs (24 atoms): 517 to 733 s each on 16 vCPUs (AMD EPYC, Intel Xeon).", "search by a learned potential (OrbMol-v2) plus a model of solvation, 3 runs (11 to 13 atoms): 36 to 217 s each on 16 vCPUs (AMD EPYC).", "relaxation of the lowest candidates by B3LYP-D4 in C-PCM water, in PySCF, 5 runs (5 to 13 atoms): 15 to 147 s each on 4 vCPUs (AMD EPYC).", "vibrations by B3LYP-D4 in C-PCM water, in PySCF, 5 runs (5 to 13 atoms): 13 to 181 s each on 4 vCPUs (AMD EPYC).", "search by a learned potential (OrbMol-v2) plus a model of solvation, 2 runs (5 atoms): 16 to 72 s each on 4 vCPUs (AMD EPYC).", "def2-TZVPD single points in PySCF, in four functionals in SMD water, and in ωB97M-V also in C-PCM and a vacuum, 12 runs (5 to 24 atoms): 28 to 903 s each on 4 vCPUs (AMD EPYC, Intel Xeon)."]}